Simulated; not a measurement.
{"material": "Ge₀.₉₆₈₇₅Sn₀.₀₃₁₂₅/AlAs₀.₅₆₂₅P₀.₄₃₇₅ on Ge(110)", "family": "junctions between semiconductors of different families", "design": {"substrate": "Ge", "face": "110", "first": "Ge0.96875Sn0.03125", "second": "AlAs0.5625P0.4375"}, "junction": "Ge₀.₉₆₈₇₅Sn₀.₀₃₁₂₅/AlAs₀.₅₆₂₅P₀.₄₃₇₅ on Ge(110)", "substrate": "Ge", "face": "110", "method": "VASP. Each layer is strained to the substrate's lattice and relaxed in r²SCAN+rVV10. Its band edges are HSE06's, plus the shift that spin–orbit coupling gives the valence edge in r²SCAN. A superlattice of the two, relaxed in r²SCAN, lines them up. An alloy's conduction edge is the centre of its lowest unfolded valley. Its valence edge comes from the centre of its cell's three top levels, split again by the standard three-band formula, with its parents' calculated splitting under this strain and the cell's own strength of spin–orbit coupling.", "check_against_measurements": {"summary": "Against 14 measured junctions between families, the barrier for holes missed by 0.38 eV on average and by up to 0.75. Ten have germanium or its tin alloy as one side, six of them from one laboratory, and all ten steps came out too large in size. Only two join a III–V to a II–VI, and both came out about 0.2 eV too small. The other two, with silicon and copper chloride, came out 0.6 eV too small, and silicon-rich layers were left out of these rules after that was seen. Ten were measured on (001), where the offset depends on the interface's make-up, and all were calculated on (110). Barriers for electrons missed by 0.34 on average, their changes were no better than predicting none, and the gaps weren't scored.", "properties": {"barrier for holes": {"bar": "missed, with values 0.38 eV off on average against a bar of 0.34, though its error in a change is 0.17 where predicting no change has 0.49", "least_change_taken_as_resolved": "0.65 eV"}}, "failed": {"barrier for electrons": "an error in a change of 0.34 eV, against a bar of 0.17 and 0.33 for predicting no change"}}, "limits": "The atoms are at rest and the interfaces abrupt. Each layer is taken as coherent and uniform, whether or not it could be grown so. This method's gaps are mostly too small, by up to about 0.3 eV in cubic III–V compounds, 0.5 in cubic II–VI ones and 0.9 in ZnO, so it can close a narrow gap that is really open. Real interfaces between families mix and dope each other, which is left out. Against the centre of the top levels in cells of 256 atoms, in r²SCAN without spin–orbit coupling, an alloy's valence edge was mostly within 0.04 eV, but up to 0.12 too low in alloys of very unlike anions, whose highest, partly localised level lay up to 0.18 above it. The small cell also mixes the valleys, so the conduction edge can lie 0.3 eV above the cell's lowest level, and is then uncertain by about 0.1.", "definition": "A barrier is the step in energy that a carrier meets in passing from the first layer into the second, as the mean of the superlattice's two interfaces. For electrons it is the second layer's conduction edge less the first's, and for holes the first layer's valence edge less the second's.", "barriers_eV": {"HSE06": {"electrons": -0.065, "holes": 1.415}, "HSE06 with spin–orbit coupling": {"electrons": -0.065, "holes": 1.476}}, "alignment_as_calculated": "of type II, with electrons in the second layer and holes in the first, whose edges lie 0.51 eV apart (within the method's error of touching), though its smaller barrier is near enough to zero for the method's error to change the type", "first_layer": {"material": "Ge0.96875Sn0.03125", "cell": "one special quasirandom structure of 32 atoms", "unstrained_a_by_Vegards_law_A": 5.678, "mean_strain_in_plane_percent": -0.49, "strain_along_growth_axis_percent": 0.32, "mean_tensile_stress_in_plane_GPa": -0.9, "mean_bond_lengths_A": {"Ge–Ge": 2.446, "Ge–Sn": 2.568}, "band_gap_eV": {"HSE06": 0.677, "HSE06 with spin–orbit coupling": 0.579}, "HSE06_valleys_above_conduction_edge_eV": {"L": [0.09, 0.09, 0.0, 0.0], "Γ": [0.05], "Δ": [0.32, 0.32, 0.27], "X": [0.48, 0.48, 0.4]}, "splitting_of_top_two_valence_bands_from_its_parents_under_this_strain_eV": 0.041, "small_cells_own_highest_level_above_the_valence_edge_eV": -0.001, "structure_before_relaxing": {"cell_A": [[7.99, 0.0, 0.0], [0.0, 11.3, 0.0], [0.0, 0.0, 8.054]], "symbols": ["Ge", "Ge", "Ge", "Ge", "Ge", "Ge", "Ge", "Ge", "Ge", "Ge", "Ge", "Ge", "Ge", "Ge", "Ge", "Ge", "Ge", "Ge", "Ge", "Ge", "Ge", "Ge", "Ge", "Ge", "Ge", "Ge", "Ge", "Ge", "Ge", "Sn", "Ge", "Ge"], "positions_A": [[0.0, 0.0, 1.007], [0.0, 1.412, 3.02], [1.998, 2.825, 3.02], [1.998, 4.238, 1.007], [0.0, 0.0, 5.034], [0.0, 1.412, 7.047], [1.998, 2.825, 7.047], [1.998, 4.238, 5.034], [0.0, 5.65, 1.007], [0.0, 7.062, 3.02], [1.998, 8.475, 3.02], [1.998, 9.888, 1.007], [0.0, 5.65, 5.034], [0.0, 7.062, 7.047], [1.998, 8.475, 7.047], [1.998, 9.888, 5.034], [3.995, 0.0, 1.007], [3.995, 1.412, 3.02], [5.993, 2.825, 3.02], [5.993, 4.238, 1.007], [3.995, 0.0, 5.034], [3.995, 1.412, 7.047], [5.993, 2.825, 7.047], [5.993, 4.238, 5.034], [3.995, 5.65, 1.007], [3.995, 7.062, 3.02], [5.993, 8.475, 3.02], [5.993, 9.888, 1.007], [3.995, 5.65, 5.034], [3.995, 7.062, 7.047], [5.993, 8.475, 7.047], [5.993, 9.888, 5.034]]}, "structure_after_relaxing": {"cell_A": [[7.99, 0.0, 0.0], [0.0, 11.3, 0.0], [0.0, 0.0, 8.055]], "symbols": ["Ge", "Ge", "Ge", "Ge", "Ge", "Ge", "Ge", "Ge", "Ge", "Ge", "Ge", "Ge", "Ge", "Ge", "Ge", "Ge", "Ge", "Ge", "Ge", "Ge", "Ge", "Ge", "Ge", "Ge", "Ge", "Ge", "Ge", "Ge", "Ge", "Sn", "Ge", "Ge"], "positions_A": [[0.0, 0.027, 1.023], [-0.0, 1.409, 3.021], [1.981, 2.804, 3.021], [1.981, 4.211, 1.023], [-0.0, 0.027, 5.018], [0.0, 1.411, 7.048], [1.998, 2.827, 7.048], [1.981, 4.211, 5.018], [-0.0, 5.656, 1.007], [0.0, 7.059, 3.021], [1.996, 8.475, 3.021], [1.982, 9.908, 1.022], [-0.0, 5.656, 5.034], [-0.0, 7.069, 7.048], [1.914, 8.555, 7.048], [1.982, 9.908, 5.019], [3.995, 0.004, 1.007], [3.995, 1.409, 3.021], [6.01, 2.804, 3.021], [6.009, 4.211, 1.023], [3.995, 0.004, 5.034], [3.995, 1.41, 7.048], [5.993, 2.827, 7.048], [6.009, 4.211, 5.018], [3.995, 5.575, 1.093], [3.995, 7.052, 3.021], [5.994, 8.475, 3.021], [6.009, 9.908, 1.022], [3.995, 5.575, 4.948], [3.995, 7.057, 7.048], [6.077, 8.555, 7.048], [6.009, 9.908, 5.019]]}}, "second_layer": {"material": "AlAs0.5625P0.4375", "cell": "one special quasirandom structure of 32 atoms", "unstrained_a_by_Vegards_law_A": 5.577, "mean_strain_in_plane_percent": 1.31, "strain_along_growth_axis_percent": -0.77, "mean_tensile_stress_in_plane_GPa": 2.3, "mean_bond_lengths_A": {"Al–As": 2.459, "Al–P": 2.394}, "band_gap_eV": {"HSE06": 2.027, "HSE06 with spin–orbit coupling": 1.99}, "HSE06_valleys_above_conduction_edge_eV": {"X": [0.0, 0.0, 0.03], "Δ": [0.15, 0.15, 0.17], "L": [0.86, 0.86, 1.04, 1.04], "Γ": [1.09]}, "splitting_of_top_two_valence_bands_from_its_parents_under_this_strain_eV": 0.12, "small_cells_own_highest_level_above_the_valence_edge_eV": 0.007, "structure_before_relaxing": {"cell_A": [[7.99, 0.0, 0.0], [0.0, 11.3, 0.0], [0.0, 0.0, 7.826]], "symbols": ["Al", "As", "Al", "As", "Al", "P", "Al", "As", "Al", "As", "Al", "As", "Al", "P", "Al", "P", "Al", "As", "Al", "As", "Al", "As", "Al", "P", "Al", "As", "Al", "P", "Al", "P", "Al", "P"], "positions_A": [[0.0, 0.0, 0.978], [0.0, 1.412, 2.935], [1.998, 2.825, 2.935], [1.998, 4.238, 0.978], [0.0, 0.0, 4.891], [0.0, 1.412, 6.848], [1.998, 2.825, 6.848], [1.998, 4.238, 4.891], [0.0, 5.65, 0.978], [0.0, 7.062, 2.935], [1.998, 8.475, 2.935], [1.998, 9.888, 0.978], [0.0, 5.65, 4.891], [0.0, 7.062, 6.848], [1.998, 8.475, 6.848], [1.998, 9.888, 4.891], [3.995, 0.0, 0.978], [3.995, 1.412, 2.935], [5.993, 2.825, 2.935], [5.993, 4.238, 0.978], [3.995, 0.0, 4.891], [3.995, 1.412, 6.848], [5.993, 2.825, 6.848], [5.993, 4.238, 4.891], [3.995, 5.65, 0.978], [3.995, 7.062, 2.935], [5.993, 8.475, 2.935], [5.993, 9.888, 0.978], [3.995, 5.65, 4.891], [3.995, 7.062, 6.848], [5.993, 8.475, 6.848], [5.993, 9.888, 4.891]]}, "structure_after_relaxing": {"cell_A": [[7.99, 0.0, 0.0], [0.0, 11.3, 0.0], [0.0, 0.0, 7.826]], "symbols": ["Al", "As", "Al", "As", "Al", "P", "Al", "As", "Al", "As", "Al", "As", "Al", "P", "Al", "P", "Al", "As", "Al", "As", "Al", "As", "Al", "P", "Al", "As", "Al", "P", "Al", "P", "Al", "P"], "positions_A": [[-0.049, -0.01, 0.931], [-0.015, 1.396, 2.949], [1.996, 2.815, 2.936], [1.991, 4.258, 0.956], [-0.003, -0.054, 4.938], [-0.016, 1.394, 6.832], [1.953, 2.761, 6.845], [1.991, 4.259, 4.912], [-0.002, 5.7, 0.933], [-0.015, 7.093, 2.949], [1.991, 8.503, 2.984], [1.99, 9.884, 0.957], [-0.048, 5.655, 4.935], [-0.014, 7.095, 6.832], [1.997, 8.424, 6.802], [1.99, 9.883, 4.916], [4.045, -0.046, 0.969], [4.011, 1.396, 2.95], [5.995, 2.861, 2.984], [5.999, 4.256, 0.958], [3.997, -0.09, 4.902], [4.009, 1.4, 6.834], [6.035, 2.806, 6.802], [6.0, 4.257, 4.915], [3.997, 5.691, 0.927], [4.01, 7.093, 2.949], [6.0, 8.547, 2.937], [6.001, 9.881, 0.955], [4.044, 5.646, 4.942], [4.01, 7.095, 6.832], [5.993, 8.467, 6.844], [6.0, 9.883, 4.914]]}}, "superlattice_before_relaxing": {"cell_A": [[7.99, 0.0, 0.0], [0.0, 11.3, 0.0], [0.0, 0.0, 31.763]], "symbols": ["Ge", "Ge", "Ge", "Ge", "Ge", "Ge", "Ge", "Ge", "Ge", "Ge", "Ge", "Ge", "Ge", "Ge", "Ge", "Ge", "Ge", "Ge", "Ge", "Ge", "Ge", "Ge", "Ge", "Ge", "Ge", "Ge", "Ge", "Ge", "Ge", "Sn", "Ge", "Ge", "Ge", "Ge", "Ge", "Ge", "Ge", "Ge", "Ge", "Ge", "Ge", "Ge", "Ge", "Ge", "Ge", "Ge", "Ge", "Ge", "Ge", "Ge", "Ge", "Ge", "Ge", "Ge", "Ge", "Ge", "Ge", "Ge", "Ge", "Ge", "Ge", "Sn", "Ge", "Ge", "Al", "As", "Al", "As", "Al", "P", "Al", "As", "Al", "As", "Al", "As", "Al", "P", "Al", "P", "Al", "As", "Al", "As", "Al", "As", "Al", "P", "Al", "As", "Al", "P", "Al", "P", "Al", "P", "Al", "As", "Al", "As", "Al", "P", "Al", "As", "Al", "As", "Al", "As", "Al", "P", "Al", "P", "Al", "As", "Al", "As", "Al", "As", "Al", "P", "Al", "As", "Al", "P", "Al", "P", "Al", "P"], "positions_A": [[0.0, 0.027, 1.023], [0.0, 1.409, 3.021], [1.981, 2.804, 3.021], [1.981, 4.211, 1.023], [0.0, 0.027, 5.018], [0.0, 1.411, 7.048], [1.998, 2.827, 7.048], [1.981, 4.211, 5.018], [0.0, 5.656, 1.007], [0.0, 7.059, 3.021], [1.996, 8.475, 3.021], [1.982, 9.908, 1.022], [0.0, 5.656, 5.034], [0.0, 7.069, 7.048], [1.914, 8.555, 7.048], [1.982, 9.908, 5.019], [3.995, 0.004, 1.007], [3.995, 1.409, 3.021], [6.01, 2.804, 3.021], [6.009, 4.211, 1.023], [3.995, 0.004, 5.034], [3.995, 1.41, 7.048], [5.993, 2.827, 7.048], [6.009, 4.211, 5.018], [3.995, 5.575, 1.093], [3.995, 7.052, 3.021], [5.994, 8.475, 3.021], [6.009, 9.908, 1.022], [3.995, 5.575, 4.948], [3.995, 7.057, 7.048], [6.077, 8.555, 7.048], [6.009, 9.908, 5.019], [0.0, 0.027, 9.078], [0.0, 1.409, 11.076], [1.981, 2.804, 11.076], [1.981, 4.211, 9.078], [0.0, 0.027, 13.074], [0.0, 1.411, 15.104], [1.998, 2.827, 15.104], [1.981, 4.211, 13.074], [0.0, 5.656, 9.063], [0.0, 7.059, 11.076], [1.996, 8.475, 11.076], [1.982, 9.908, 9.078], [0.0, 5.656, 13.089], [0.0, 7.069, 15.104], [1.914, 8.555, 15.104], [1.982, 9.908, 13.074], [3.995, 0.004, 9.062], [3.995, 1.409, 11.076], [6.01, 2.804, 11.076], [6.009, 4.211, 9.078], [3.995, 0.004, 13.09], [3.995, 1.41, 15.104], [5.993, 2.827, 15.104], [6.009, 4.211, 13.074], [3.995, 5.575, 9.149], [3.995, 7.052, 11.076], [5.994, 8.475, 11.076], [6.009, 9.908, 9.078], [3.995, 5.575, 13.003], [3.995, 7.057, 15.104], [6.077, 8.555, 15.104], [6.009, 9.908, 13.074], [7.941, 11.29, 17.041], [7.975, 1.396, 19.059], [1.996, 2.815, 19.047], [1.991, 4.258, 17.067], [7.987, 11.246, 21.048], [7.974, 1.394, 22.943], [1.953, 2.761, 22.956], [1.991, 4.259, 21.023], [7.988, 5.7, 17.044], [7.976, 7.093, 19.06], [1.991, 8.503, 19.094], [1.99, 9.884, 17.067], [7.943, 5.655, 21.046], [7.976, 7.095, 22.943], [1.997, 8.424, 22.912], [1.99, 9.883, 21.027], [4.045, 11.254, 17.08], [4.011, 1.396, 19.061], [5.995, 2.861, 19.095], [5.999, 4.256, 17.069], [3.997, 11.21, 21.013], [4.009, 1.4, 22.944], [6.035, 2.806, 22.912], [6.0, 4.257, 21.025], [3.997, 5.691, 17.038], [4.01, 7.093, 19.06], [6.0, 8.547, 19.047], [6.001, 9.881, 17.065], [4.044, 5.646, 21.052], [4.01, 7.095, 22.943], [5.993, 8.467, 22.955], [6.0, 9.883, 21.024], [7.941, 11.29, 24.867], [7.975, 1.396, 26.886], [1.996, 2.815, 26.873], [1.991, 4.258, 24.893], [7.987, 11.246, 28.875], [7.974, 1.394, 30.769], [1.953, 2.761, 30.782], [1.991, 4.259, 28.849], [7.988, 5.7, 24.87], [7.976, 7.093, 26.886], [1.991, 8.503, 26.92], [1.99, 9.884, 24.893], [7.943, 5.655, 28.872], [7.976, 7.095, 30.769], [1.997, 8.424, 30.739], [1.99, 9.883, 28.853], [4.045, 11.254, 24.906], [4.011, 1.396, 26.887], [5.995, 2.861, 26.921], [5.999, 4.256, 24.895], [3.997, 11.21, 28.839], [4.009, 1.4, 30.771], [6.035, 2.806, 30.739], [6.0, 4.257, 28.852], [3.997, 5.691, 24.864], [4.01, 7.093, 26.886], [6.0, 8.547, 26.874], [6.001, 9.881, 24.892], [4.044, 5.646, 28.878], [4.01, 7.095, 30.769], [5.993, 8.467, 30.781], [6.0, 9.883, 28.85]]}, "superlattice_after_relaxing": {"cell_A": [[7.99, 0.0, 0.0], [0.0, 11.3, 0.0], [0.0, 0.0, 31.763]], "symbols": ["Ge", "Ge", "Ge", "Ge", "Ge", "Ge", "Ge", "Ge", "Ge", "Ge", "Ge", "Ge", "Ge", "Ge", "Ge", "Ge", "Ge", "Ge", "Ge", "Ge", "Ge", "Ge", "Ge", "Ge", "Ge", "Ge", "Ge", "Ge", "Ge", "Sn", "Ge", "Ge", "Ge", "Ge", "Ge", "Ge", "Ge", "Ge", "Ge", "Ge", "Ge", "Ge", "Ge", "Ge", "Ge", "Ge", "Ge", "Ge", "Ge", "Ge", "Ge", "Ge", "Ge", "Ge", "Ge", "Ge", "Ge", "Ge", "Ge", "Ge", "Ge", "Sn", "Ge", "Ge", "Al", "As", "Al", "As", "Al", "P", "Al", "As", "Al", "As", "Al", "As", "Al", "P", "Al", "P", "Al", "As", "Al", "As", "Al", "As", "Al", "P", "Al", "As", "Al", "P", "Al", "P", "Al", "P", "Al", "As", "Al", "As", "Al", "P", "Al", "As", "Al", "As", "Al", "As", "Al", "P", "Al", "P", "Al", "As", "Al", "As", "Al", "As", "Al", "P", "Al", "As", "Al", "P", "Al", "P", "Al", "P"], "positions_A": [[-0.003, 0.012, 1.001], [0.001, 1.512, 2.94], [1.987, 2.928, 2.991], [1.989, 4.274, 0.952], [-0.001, 0.142, 4.963], [-0.001, 1.513, 7.006], [1.999, 2.926, 7.038], [1.98, 4.298, 5.007], [-0.001, 5.71, 1.019], [0.001, 7.163, 3.002], [1.992, 8.583, 3.02], [1.996, 9.881, 0.951], [-0.0, 5.744, 5.003], [-0.001, 7.168, 7.012], [1.912, 8.657, 7.028], [1.979, 10.017, 5.008], [3.997, -0.008, 1.074], [3.994, 1.513, 3.001], [6.002, 2.924, 2.979], [6.001, 4.276, 0.941], [3.995, 0.109, 5.014], [3.996, 1.508, 7.026], [5.99, 2.927, 7.031], [6.01, 4.298, 4.996], [3.996, 5.699, 0.97], [3.993, 7.162, 2.939], [5.998, 8.578, 3.023], [5.994, 9.881, 0.956], [3.995, 5.662, 4.863], [3.996, 7.154, 6.973], [6.077, 8.658, 7.036], [6.011, 10.015, 5.011], [-0.001, 0.127, 9.036], [0.0, 1.513, 11.031], [1.98, 2.915, 11.062], [1.982, 4.318, 9.06], [-0.002, 0.14, 13.031], [-0.009, 1.435, 15.105], [1.998, 2.842, 15.025], [1.98, 4.33, 13.062], [-0.001, 5.76, 9.028], [0.001, 7.159, 11.04], [1.994, 8.577, 11.06], [1.981, 10.007, 9.059], [-0.004, 5.781, 13.062], [-0.007, 7.122, 15.118], [1.919, 8.588, 15.035], [1.98, 10.02, 13.055], [3.995, 0.103, 9.034], [3.994, 1.515, 11.037], [6.008, 2.911, 11.057], [6.007, 4.317, 9.057], [3.995, 0.115, 13.043], [4.004, 1.435, 15.097], [5.992, 2.858, 15.021], [6.008, 4.332, 13.052], [3.995, 5.687, 9.095], [3.993, 7.155, 11.034], [5.995, 8.573, 11.076], [6.008, 10.006, 9.072], [3.996, 5.7, 12.976], [3.998, 7.084, 15.148], [6.067, 8.617, 15.085], [6.008, 10.02, 13.073], [7.939, 11.265, 17.097], [7.974, 1.296, 19.151], [1.989, 2.688, 19.086], [1.973, 4.148, 17.119], [7.988, 11.138, 21.109], [7.975, 1.305, 22.984], [1.953, 2.673, 22.97], [1.993, 4.175, 21.036], [7.99, 5.622, 17.082], [7.974, 7.007, 19.101], [1.992, 8.409, 19.113], [1.985, 9.881, 17.127], [7.944, 5.569, 21.085], [7.978, 7.005, 22.981], [1.999, 8.331, 22.941], [1.991, 9.785, 21.052], [4.049, 11.241, 17.061], [4.013, 1.3, 19.102], [6.003, 2.741, 19.145], [6.017, 4.152, 17.133], [3.998, 11.111, 21.047], [4.009, 1.312, 22.971], [6.036, 2.716, 22.935], [6.0, 4.174, 21.053], [3.995, 5.526, 17.221], [4.012, 7.011, 19.161], [6.0, 8.459, 19.063], [6.009, 9.867, 17.113], [4.045, 5.559, 21.127], [4.01, 7.007, 23.004], [5.993, 8.373, 22.979], [5.999, 9.786, 21.049], [7.943, 11.201, 24.903], [7.976, 1.306, 26.919], [1.996, 2.719, 26.882], [1.991, 4.166, 24.908], [7.989, 11.146, 28.899], [7.982, 1.324, 30.776], [1.946, 2.711, 30.807], [1.992, 4.166, 28.844], [7.989, 5.608, 24.905], [7.976, 7.007, 26.918], [1.993, 8.414, 26.932], [1.991, 9.799, 24.912], [7.946, 5.551, 28.895], [7.984, 7.011, 30.782], [2.0, 8.359, 30.757], [1.99, 9.794, 28.856], [4.045, 11.167, 24.935], [4.012, 1.306, 26.922], [5.997, 2.766, 26.932], [6.0, 4.166, 24.914], [3.997, 11.111, 28.871], [4.002, 1.343, 30.787], [6.043, 2.748, 30.764], [6.002, 4.163, 28.85], [3.998, 5.596, 24.908], [4.011, 7.008, 26.916], [6.0, 8.459, 26.874], [6.002, 9.797, 24.902], [4.042, 5.538, 28.887], [4.003, 7.009, 30.752], [5.991, 8.372, 30.755], [6.001, 9.794, 28.837]]}, "run_times": ["r²SCAN+rVV10 relaxation of a strained layer in VASP, 2 runs (32 atoms): 1,074 to 2,296 s each on 16 vCPUs (AMD EPYC).", "r²SCAN and HSE06 levels of a strained layer in VASP, 2 runs (32 atoms): 423 to 4,243 s each on 16 vCPUs (AMD EPYC).", "r²SCAN levels of a strained layer, without and with spin–orbit coupling, in VASP, 2 runs (32 atoms): 228 to 1,280 s each on 16 vCPUs (AMD EPYC).", "r²SCAN relaxation of the superlattice in VASP (128 atoms): 1,577 s on 60 vCPUs (AMD EPYC)."]}